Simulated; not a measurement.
{"formula": "ZrSiO4", "space_group": "I4_1/a", "property": "Seebeck coefficient against doping and temperature", "of": {"carriers": "holes"}, "method": {"name": "Boltzmann equation at a constant relaxation time, on r²SCAN's bands with spin–orbit coupling", "program": "The DFT code and BoltzTraP2 26.3.1"}, "notes": ["BoltzTraP2 interpolated the bands from 176 k-points that symmetry leaves distinct, and misses further points near the edges by about 1 meV.", "Each mass is that of one parabolic band with as many holes and the same conductivity or Seebeck coefficient.", "The values without an axis are for grains of all orientations side by side.", "While one sign of carrier conducts, the coefficient depends on how the relaxation time changes with energy, and not on its length. The second set of values has scattering in proportion to the density of states, which in doped crystals missed measurements by more, nearly always falling short, and sometimes had the wrong sign.", "Doping only moves the Fermi level in the static crystal's bands, which is crude at 10²¹ per cm³. Phonon drag and polarons are left out, and whether the crystal can be so doped or so heated isn't calculated.", "The remaining notes are on the crystal's structure and ground state.", "The measured crystal that matches it was made under high pressure, and may be only metastable at normal pressure.", "A real form can lie above another if it is made at high pressure or temperature. DFT can also misrank two forms, as r²SCAN puts rutile above anatase, and hcp Co above bcc.", "The gap in r²SCAN is typically 20 to 30% too narrow, by our tests."], "caution": "Some of these results are doubtful; see the notes after them.", "structure": {"origin_choice": 2, "cell": {"a": 4.739, "c": 10.534}, "sites": [["Zr", "4a", 0, 0.25, 0.125], ["Si", "4b", 0, 0.25, 0.625], ["O", "16f", 0.1569, 0.0087, 0.2977]], "relaxed_in": "r²SCAN", "starting_structure": "a measured one from the Crystallography Open Database"}, "values": {"net_doping_per_cm3": [1e+18, 1e+19, 1e+20, 1e+21], "seebeck_coefficient_microvolt_per_K": {"300 K": [708, 510, 314, 137], "600 K": [802, 604, 406, 216], "900 K": [850, 652, 454, 259]}, "seebeck_coefficient_with_scattering_by_density_of_states_microvolt_per_K": {"300 K": [641, 443, 250, 81], "600 K": [736, 538, 341, 153], "900 K": [794, 595, 398, 205]}, "seebeck_coefficient_by_axis_microvolt_per_K": {"a": {"300 K": [708, 510, 314, 138], "600 K": [800, 602, 404, 214], "900 K": [845, 647, 449, 253]}, "c": {"300 K": [708, 510, 314, 134], "600 K": [815, 617, 420, 233], "900 K": [893, 695, 497, 306]}}, "conductivity_over_relaxation_time_1e18_per_ohm_m_s": {"300 K": [0.012, 0.12, 1.2, 11], "600 K": [0.0096, 0.096, 0.95, 8.9], "900 K": [0.0076, 0.076, 0.76, 7.2]}, "conductivity_over_relaxation_time_by_axis_1e18_per_ohm_m_s": {"a": {"300 K": [0.017, 0.17, 1.7, 15], "600 K": [0.013, 0.13, 1.3, 12], "900 K": [0.01, 0.1, 1.0, 9.6]}, "c": {"300 K": [0.0036, 0.036, 0.35, 3.2], "600 K": [0.0028, 0.028, 0.28, 2.6], "900 K": [0.0026, 0.026, 0.26, 2.5]}}, "fermi_level_below_the_valence_band_top_eV": {"300 K": [-0.14, -0.08, -0.02, 0.06], "600 K": [-0.36, -0.24, -0.12, 0.01], "900 K": [-0.59, -0.42, -0.24, -0.05]}, "conductivity_mass_in_electron_masses": {"300 K": [2.3, 2.3, 2.3, 2.5], "600 K": [2.9, 2.9, 3.0, 3.2], "900 K": [3.7, 3.7, 3.7, 3.9]}, "seebeck_mass_in_electron_masses": {"300 K": [5.3, 5.3, 5.3, 5.4], "600 K": [5.4, 5.5, 5.5, 5.5], "900 K": [5.3, 5.3, 5.3, 5.3]}, "highest_power_factor_over_relaxation_time_1e10_W_per_m_K2_s": {"300 K": 21, "600 K": 41, "900 K": 48}, "doping_at_that_power_factor_per_cm3": {"300 K": 9e+20, "600 K": 1e+21, "900 K": 1e+21}, "seebeck_coefficient_at_that_power_factor_microvolt_per_K": {"300 K": 145, "600 K": 216, "900 K": 259}, "gap_of_these_bands_eV": 4.74}, "ground_state": {"method": "r²SCAN", "program": "dft", "energy_above_hull_meV_per_atom": 69, "magnetic_order": "none"}, "notes_on_the_results": {"notes": ["The bands have a gap of 4.74 eV, against a gap of 4.75 eV without spin–orbit coupling.", "Within 0.3 eV of their top, the valence bands have maxima at Γ (one valley, shared by 2 bands).", "The highest power factor is sought among the dopings of 10¹⁷ to 10²¹ per cm³ that give the coefficient the carriers' own sign, and leave the Fermi level within 0.5 eV of the gap. At 600 and 900 K it is still rising at one of those limits.", "The remaining notes are on the crystal's structure and ground state.", "The crystal lies 69 meV per atom above another structure of this formula, a measured one (COD 9005518) in space group I4_1/amd."], "on_the_method": {"known_error": "In our only tests with gaps over 1 eV in r²SCAN, on three oxides and TiCoSb, whose gaps reach 2.2 eV, it fell short of all 14 measured coefficients, typically by a third."}}, "run_times": {"this_property": ["r²SCAN+SOC single point with band energies, 2 runs (12 atoms, 75 k-points): 8 s (bands at 67 k-points) and 11 s (bands at 149 k-points) on 16 vCPUs (AMD EPYC).", "BoltzTraP2, band interpolation and Boltzmann transport (12 atoms, 10 bands, 176 irreducible k-points): 7 s on 4 vCPUs (Intel Xeon).", "BoltzTraP2, band interpolation and search for valleys (12 atoms, 10 bands, 176 irreducible k-points): 2 s on 4 vCPUs (Intel Xeon).", "Together these used 5.7 vCPU-minutes."]}}